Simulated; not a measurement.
{"formula": "ZrFe5", "space_group": "P6/mmm", "property": "Bader charges", "method": {"name": "r²SCAN, with Bader's analysis of the density", "program": "our DFT code", "known_error": "In our tests on over 100 crystals, our DFT code's and VASP's mean charges of an element differed by 0.01 e in the median, and by about 0.3 e at most, in perchlorates, where our DFT code's match a calculation with all the electrons."}, "notes": ["Sites are numbered by element in the order of the structure's list, and are given only where an element's atoms differ by 0.05 e or more.", "A Bader charge is not an oxidation state: in a salt it's usually smaller, and in an alloy it also counts how the atoms share the space.", "Our own script averages the atoms' charges, and gives any maximum of the density on a bond between two like atoms of a non-metal or metalloid to those atoms.", "Electrons between the atoms, as in an electride, count as an atom's unless the density has a maximum there.", "The remaining notes are on the crystal's structure and ground state.", "r²SCAN puts the magnetic metals Cr, Fe and Co too low in energy beside many of their compounds, so one that has been made can seem unstable, most of all where that element is among its competing phases.", "r²SCAN can give a metal moments that are too large, or that the real one lacks, and can choose the wrong order."], "structure": {"cell": {"a": 4.912, "c": 3.983}, "sites": [["Zr", "1a", 0, 0, 0], ["Fe", "2c", "1/3", "2/3", 0], ["Fe", "3g", 0.5, 0, 0.5]], "relaxed_in": "r²SCAN", "starting_structure": "a calculated one from the Alexandria database"}, "values": {"mean_charges_e": {"Zr": 1.61, "Fe": -0.32}, "charges_of_unlike_sites_e": {"Fe1": -0.4, "Fe2": -0.27}, "mean_basin_volumes_Å3": {"Zr": 14.7, "Fe": 13.7}}, "ground_state": {"method": "r²SCAN", "program": "our DFT code", "energy_above_hull_meV_per_atom": 88, "magnetic_order": "ferrimagnetic"}, "notes_on_the_results": {"notes": ["The remaining notes are on the crystal's structure and ground state.", "The crystal lies 88 meV per atom above another structure of this formula, one built by analogy with a form of ZrNi₅, in space group F-43m."]}, "run_times": {"this_property": ["Our DFT code, r²SCAN single point with Bader charges (6 atoms, 1,300 k-points, spin-polarised): 64 s on 4 vCPUs (Intel Xeon)."]}}